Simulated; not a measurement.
{"material": "amorphous SiO₂/largely crystalline HfO₂ with an oxide layer of 75% Sn and 25% Ag", "family": "dipole layers between amorphous silica and largely crystalline hafnia", "design": {"dopant": "Sn", "codopant": "Ag", "share": 25}, "added_cations_1e14_per_cm2": {"Ag": 1.81, "Sn": 5.44}, "method": "Learned potentials made this structure. NEP89 quenched the two films, and PET-MAD relaxed them, and then, with every mass set to 25 u, melted the middle of the stack at 5000 K, held it at 3200 K for 4.5 ps, cooled it to 1400 K in 9 ps and then to 100 K, and relaxed it. r²SCAN at 500 eV (PAW, Γ point, dipole correction) then relaxed it for up to 12 steps, towards 0.12 eV/Å. Atoms tagged 0 stayed where the potentials put them, and those tagged 2 moved as one body. The undoped stacks' and crystalline oxides' values were calculated beforehand in the DFT code, with the same PAW files. A threshold shift is the vacuum step of a blank, which is the same stack with a layer of HfO₂, less this stack's.", "check_against_measurements": "This method missed its check: for six elements, differences between mean shifts were 0.32 V off, where 0.25 was allowed and predicting no change gives 0.44. That supports a large change's direction, and not its size. The other quantities are unchecked. No measured shift was compared for Ag. No measured shift was compared for Sn.", "limits": "There is no silicon channel, gate metal or fixed charge, and the layer was put at the interface by hand. The potentials have no explicit long-range electrostatics. PET-MAD's energies favour large dipoles more than r²SCAN's do, so it probably exaggerates differences between layers. The slab's free faces can set its gap. The melt's height is fixed by an assumed volume for each oxide, which the added thickness mostly repeats.", "note": "This is one small glass. Its step scatters from glass to glass by 0.6 to 1.2 V, depending on the layer, so only the mean of many is a prediction. A state's shares are as the DFT code divides it among the atoms, and another division would give other shares.", "zero_of_the_shifts": "The blank only adds HfO₂ to HfO₂, which should shift nothing, yet its vacuum step lies 0.26 ± 0.05 V from that of the stack with no layer, for an unknown cause. So the zero of these shifts is unsure by about that much, and those from the blank were mostly more negative than the measured ones. This layer's mean shift is negative from the blank and positive from the stack with no layer, so the calculation doesn't show which way it moves a threshold.", "threshold_shift_of_all_cells_V": {"mean": -0.268, "standard_error": 0.071, "cells": 116, "mean_from_the_stack_with_no_layer": 0.018}, "r2SCAN": {"vacuum_step_hafnia_less_silica_eV": -1.658, "slab_gap_eV": 2.374, "highest_filled_state_shares": {"O": 0.53, "Si": 0.0, "Hf": 0.01, "Sn": 0.02, "Ag": 0.44}, "lowest_empty_state_shares": {"O": 0.56, "Si": 0.04, "Hf": 0.04, "Sn": 0.28, "Ag": 0.08}, "threshold_shift_V": 0.263, "largest_force_left_eV_per_angstrom": 0.214, "dopants": {"Ag": {"effective_coordination_number": 3.59, "oxygen_bond_angstrom": 2.373, "share_of_its_oxygens_on_Si": 0.38, "share_of_its_oxygens_on_Hf": 0.38}, "Sn": {"effective_coordination_number": 4.87, "oxygen_bond_angstrom": 2.027, "share_of_its_oxygens_on_Si": 0.26, "share_of_its_oxygens_on_Hf": 0.48}}, "Si_O_Si_bridges": 45, "oxygens_on_one_Si": 7, "O_O_bonds": 0}, "structure_from_the_learned_potentials": {"cell_angstrom": [10.5, 10.5, 29.0], "elements": "O O Si O Si O O O O O Si Si O O O O O O O Si O O Si O O O O O Si O O O O Si O Si O Si O O Si O O O Si O O O Si O Si Si Si Si Si O O O O O O O O O Si Si Si Si O Si O Si O O O Hf O O O O O O O Hf Hf O O O O O Hf Hf O O O O O O Hf Hf O O Hf O Hf O O Hf Hf O Hf Hf O O Hf O Hf O O Hf O O O O O O Hf O Hf O O Hf O O O Hf O Hf Hf O O Hf Hf O O Sn O Ag O O Sn O Sn O Sn Sn O O O Sn O Ag O O O", "tags": "111011001000011111000100110010101011101010011011010000000011000001111111212212121112222111212211112111111221122112221222212122221122111211222112111111111111111111111", "positions_angstrom": [[2.941, 3.568, 11.689], [10.282, 4.318, 9.492], [1.77, 0.602, 9.378], [2.556, 7.418, 8.636], [10.114, 1.477, 11.036], [7.415, 1.082, 16.434], [2.048, 0.667, 7.809], [3.734, 3.728, 5.876], [1.731, 9.536, 9.76], [0.396, 8.59, 7.592], [4.088, 7.032, 8.286], [5.14, 9.681, 6.757], [4.251, 5.845, 7.198], [2.106, 1.258, 13.05], [6.566, 10.486, 12.324], [6.749, 2.971, 12.25], [0.106, 7.664, 10.053], [8.067, 8.33, 11.947], [7.866, 5.01, 7.487], [4.957, 4.532, 6.56], [5.914, 10.472, 7.958], [8.233, 10.493, 9.203], [1.022, 4.642, 8.449], [4.654, 8.32, 7.496], [6.21, 1.456, 10.241], [6.321, 8.988, 10.091], [7.579, 8.41, 7.787], [7.849, 2.363, 8.226], [7.428, 2.329, 15.313], [9.134, 9.117, 5.715], [0.301, 1.229, 9.603], [1.551, 3.405, 7.538], [7.073, 4.192, 9.853], [1.189, 8.236, 8.94], [0.23, 8.277, 13.419], [10.203, 4.308, 11.15], [5.399, 7.94, 12.103], [7.139, 3.821, 8.306], [3.465, 6.121, 11.645], [9.204, 5.132, 5.344], [2.412, 4.987, 11.157], [6.347, 9.361, 5.681], [3.873, 10.435, 6.084], [2.246, 4.966, 9.508], [6.607, 8.976, 11.683], [7.524, 7.031, 5.6], [6.106, 5.498, 11.787], [0.19, 2.833, 11.711], [2.306, 0.413, 6.226], [2.758, 1.328, 10.407], [7.704, 5.474, 5.938], [7.001, 9.549, 8.782], [0.225, 5.644, 5.731], [2.143, 3.384, 5.996], [7.676, 8.526, 6.162], [5.615, 3.677, 7.777], [6.231, 4.824, 5.532], [2.024, 1.841, 5.492], [4.933, 6.702, 9.64], [8.618, 1.972, 10.75], [0.423, 7.21, 5.275], [0.58, 5.734, 7.325], [1.295, 9.807, 5.56], [1.266, 4.502, 5.167], [0.193, 8.676, 6.0], [4.989, 6.567, 11.279], [7.174, 4.324, 11.45], [7.677, 1.476, 9.554], [8.744, 4.732, 11.721], [6.05, 1.519, 11.892], [4.515, 1.58, 12.302], [3.01, 1.962, 11.895], [9.231, 6.939, 21.999], [6.216, 1.648, 14.462], [7.481, 9.692, 23.772], [5.734, 8.403, 23.393], [2.261, 0.503, 18.298], [2.235, 4.419, 21.809], [4.065, 0.332, 20.168], [3.985, 2.009, 23.831], [0.547, 4.867, 16.679], [5.788, 2.608, 18.37], [9.294, 0.263, 18.234], [9.237, 3.16, 23.397], [0.482, 0.575, 22.298], [5.739, 4.411, 21.812], [0.487, 2.009, 23.826], [9.081, 7.907, 18.231], [0.443, 0.298, 20.163], [7.651, 3.016, 19.932], [9.232, 8.404, 23.391], [9.274, 9.366, 19.678], [3.978, 9.693, 23.767], [7.482, 7.251, 23.819], [3.91, 3.083, 20.034], [3.787, 8.371, 19.396], [4.072, 5.575, 20.113], [5.897, 5.42, 18.288], [7.483, 5.82, 22.292], [7.546, 1.561, 18.446], [7.394, 0.292, 20.042], [0.912, 1.308, 16.165], [5.672, 9.403, 19.609], [0.612, 3.018, 19.566], [2.22, 9.616, 19.752], [3.98, 7.253, 23.818], [3.983, 4.448, 23.764], [2.257, 4.357, 19.63], [0.414, 1.47, 18.143], [0.478, 9.694, 23.763], [3.981, 5.822, 22.292], [7.447, 6.808, 18.668], [7.551, 5.531, 20.227], [7.487, 2.007, 23.833], [3.983, 0.575, 22.305], [0.484, 4.45, 23.76], [5.414, 0.404, 15.877], [5.737, 9.662, 21.814], [2.234, 6.942, 21.995], [5.737, 3.157, 23.399], [2.236, 1.689, 22.01], [3.925, 6.052, 16.424], [5.732, 6.936, 22.002], [0.685, 8.343, 19.463], [2.23, 9.665, 21.809], [9.235, 4.414, 21.809], [2.236, 3.161, 23.395], [5.736, 1.686, 22.017], [3.95, 1.754, 18.506], [10.136, 0.112, 11.915], [9.234, 1.69, 22.013], [7.484, 0.572, 22.306], [0.341, 5.564, 20.055], [2.223, 6.03, 18.412], [7.416, 8.303, 20.051], [2.232, 8.405, 23.388], [8.964, 5.401, 18.021], [5.79, 4.083, 19.765], [0.482, 5.824, 22.287], [7.487, 4.448, 23.767], [9.227, 9.665, 21.812], [9.326, 4.12, 19.646], [4.245, 6.634, 18.28], [0.483, 7.254, 23.814], [0.71, 7.761, 16.477], [0.258, 6.848, 14.788], [0.888, 5.289, 11.702], [10.164, 0.833, 14.156], [2.029, 6.064, 14.52], [5.551, 0.122, 17.966], [0.324, 6.754, 18.147], [7.19, 3.737, 16.104], [2.491, 4.722, 16.044], [9.236, 2.806, 17.855], [9.147, 4.273, 16.165], [9.982, 8.621, 11.678], [5.866, 7.958, 18.053], [2.678, 3.314, 14.733], [3.776, 10.123, 14.998], [2.566, 1.375, 15.03], [9.107, 5.812, 14.888], [3.214, 7.981, 14.923], [8.949, 2.616, 14.786], [4.121, 1.724, 16.42], [2.694, 3.401, 17.835]]}, "structure_after_r2SCAN": {"cell_angstrom": [10.5, 10.5, 29.0], "elements": "O O Si O Si O O O O O Si Si O O O O O O O Si O O Si O O O O O Si O O O O Si O Si O Si O O Si O O O Si O O O Si O Si Si Si Si Si O O O O O O O O O Si Si Si Si O Si O Si O O O Hf O O O O O O O Hf Hf O O O O O Hf Hf O O O O O O Hf Hf O O Hf O Hf O O Hf Hf O Hf Hf O O Hf O Hf O O Hf O O O O O O Hf O Hf O O Hf O O O Hf O Hf Hf O O Hf Hf O O Sn O Ag O O Sn O Sn O Sn Sn O O O Sn O Ag O O O", "tags": "111011001000011111000100110010101011101010011011010000000011000001111111212212121112222111212211112111111221122112221222212122221122111211222112111111111111111111111", "positions_angstrom": [[2.964, 3.471, 11.397], [10.337, 4.309, 9.525], [1.983, 0.586, 9.399], [2.556, 7.418, 8.636], [10.271, 1.584, 11.137], [7.812, 1.018, 15.964], [2.048, 0.667, 7.809], [3.734, 3.728, 5.876], [1.7, 9.538, 9.78], [0.396, 8.59, 7.592], [4.088, 7.032, 8.286], [5.14, 9.681, 6.757], [4.251, 5.845, 7.198], [2.276, 1.13, 12.714], [6.529, 10.365, 12.407], [6.995, 3.11, 12.245], [0.102, 7.634, 10.018], [8.086, 8.3, 11.888], [7.866, 5.01, 7.487], [4.957, 4.532, 6.56], [5.914, 10.472, 7.958], [8.253, 10.483, 9.216], [1.022, 4.642, 8.449], [4.654, 8.32, 7.496], [6.414, 1.447, 10.468], [6.316, 8.978, 10.08], [7.579, 8.41, 7.787], [7.849, 2.363, 8.226], [7.927, 2.274, 14.87], [9.134, 9.117, 5.715], [0.683, 1.421, 9.829], [1.551, 3.405, 7.538], [7.107, 4.245, 9.83], [1.189, 8.236, 8.94], [0.328, 8.363, 13.255], [10.27, 4.372, 11.18], [5.38, 7.926, 12.093], [7.139, 3.821, 8.306], [3.545, 6.045, 11.594], [9.204, 5.132, 5.344], [2.48, 4.961, 11.063], [6.347, 9.361, 5.681], [3.873, 10.435, 6.084], [2.277, 5.024, 9.433], [6.604, 8.938, 11.664], [7.524, 7.031, 5.6], [6.194, 5.572, 11.76], [0.196, 2.953, 11.889], [2.306, 0.413, 6.226], [3.248, 1.141, 10.227], [7.704, 5.474, 5.938], [7.001, 9.549, 8.782], [0.225, 5.644, 5.731], [2.143, 3.384, 5.996], [7.676, 8.526, 6.162], [5.615, 3.677, 7.777], [6.231, 4.824, 5.532], [2.024, 1.841, 5.492], [4.968, 6.709, 9.61], [8.839, 2.072, 10.626], [0.423, 7.21, 5.275], [0.58, 5.734, 7.325], [1.295, 9.807, 5.56], [1.266, 4.502, 5.167], [0.193, 8.676, 6.0], [5.033, 6.559, 11.238], [7.29, 4.442, 11.406], [7.771, 1.494, 9.598], [8.832, 4.928, 11.65], [6.295, 1.579, 12.168], [4.701, 1.77, 12.406], [3.267, 1.907, 11.677], [9.747, 6.832, 21.524], [6.725, 1.58, 13.964], [7.997, 9.585, 23.297], [6.25, 8.296, 22.918], [2.778, 0.419, 17.86], [2.752, 4.312, 21.334], [4.592, 0.223, 19.698], [4.501, 1.902, 23.356], [1.051, 4.744, 16.316], [6.301, 2.486, 17.917], [9.772, 0.131, 17.759], [9.754, 3.053, 22.922], [0.999, 0.468, 21.823], [6.255, 4.304, 21.337], [1.003, 1.902, 23.351], [9.608, 7.773, 17.796], [0.944, 0.197, 19.683], [8.159, 2.906, 19.475], [9.748, 8.297, 22.916], [9.776, 9.247, 19.21], [4.494, 9.586, 23.292], [7.998, 7.144, 23.344], [4.416, 2.966, 19.573], [4.294, 8.265, 18.918], [4.591, 5.471, 19.641], [6.396, 5.301, 17.82], [7.999, 5.713, 21.817], [8.058, 1.467, 17.984], [7.879, 0.184, 19.56], [1.39, 1.202, 15.802], [6.176, 9.3, 19.131], [1.132, 2.931, 19.108], [2.751, 9.509, 19.284], [4.496, 7.146, 23.343], [4.499, 4.342, 23.289], [2.782, 4.251, 19.16], [0.906, 1.346, 17.752], [0.995, 9.587, 23.288], [4.498, 5.715, 21.817], [7.948, 6.695, 18.197], [8.063, 5.424, 19.757], [8.003, 1.9, 23.358], [4.5, 0.468, 21.83], [1.001, 4.343, 23.285], [5.851, 0.239, 15.406], [6.253, 9.555, 21.339], [2.75, 6.835, 21.52], [6.254, 3.05, 22.924], [2.752, 1.582, 21.535], [4.439, 5.971, 15.938], [6.249, 6.828, 21.527], [1.202, 8.25, 19.009], [2.747, 9.558, 21.334], [9.751, 4.307, 21.334], [2.752, 3.054, 22.92], [6.252, 1.579, 21.542], [4.462, 1.659, 18.015], [10.091, 0.155, 11.899], [9.75, 1.583, 21.538], [8.001, 0.465, 21.83], [0.849, 5.471, 19.58], [2.751, 5.935, 17.951], [7.92, 8.192, 19.579], [2.748, 8.298, 22.913], [9.433, 5.27, 17.565], [6.291, 3.97, 19.298], [0.998, 5.717, 21.812], [8.004, 4.341, 23.292], [9.743, 9.558, 21.337], [9.823, 4.02, 19.188], [4.766, 6.535, 17.801], [1.0, 7.147, 23.339], [1.212, 7.684, 16.069], [0.722, 6.782, 14.38], [0.998, 5.335, 11.68], [10.493, 0.222, 14.252], [2.468, 5.981, 14.124], [5.981, -0.025, 17.455], [0.848, 6.637, 17.709], [7.682, 3.675, 15.642], [2.976, 4.646, 15.611], [9.734, 2.68, 17.422], [9.668, 4.147, 15.73], [9.966, 8.694, 11.55], [6.378, 7.853, 17.583], [3.084, 3.221, 14.328], [4.154, 10.04, 14.611], [2.984, 1.29, 14.601], [9.597, 5.72, 14.525], [3.816, 7.851, 14.597], [9.481, 2.451, 14.43], [4.646, 1.635, 15.913], [3.263, 3.332, 17.369]]}, "run_times": ["melt and quench of 2 cells with the learned potential PET-MAD, 64 runs (165 atoms): 2,189 to 5,012 s each on 4 vCPUs (AMD EPYC, Intel Xeon).", "r²SCAN relaxation, 127 runs (165 atoms): 136 to 1,533 s each on 16 vCPUs (AMD EPYC, Intel Xeon).", "HSE06 single point, 4 runs (165 atoms): 758 to 1,166 s each on 16 vCPUs (Intel Xeon)."]}